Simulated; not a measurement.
{"formula": "Ba4SrBr10", "space_group": "I4/m", "property": "band gap", "method": {"name": "HSE06, without phonons or spin–orbit coupling, but for the values that name the coupling", "program": "dft"}, "notes": ["Coordinates of k are in the reciprocal axes of the conventional cell."], "values": {"band_gap_eV": 5.68, "gap_type": "indirect", "valence_top_at": "zone-boundary point k = (0.5, 0.5, 0)", "conduction_bottom_at": "Γ", "least_direct_gap_eV": 5.74, "least_direct_gap_at": "zone-boundary point k = (1, 0, 0)", "band_gap_with_spin_orbit_eV": 5.66}, "structure": {"cell": {"a": 12.019, "c": 7.606}, "sites": [["Ba", "8h", 0.2015, 0.3997, 0], ["Sr", "2a", 0, 0, 0], ["Br", "4d", 0, 0.5, 0.25], ["Br", "16i", 0.0982, 0.1957, 0.2443]], "relaxed_in": "r²SCAN+rVV10", "starting_structure": "a calculated one from the Alexandria database"}, "ground_state": {"method": "r²SCAN+rVV10", "program": "dft", "energy_above_hull_meV_per_atom": 28, "band_gap_eV": 4.98, "magnetic_order": "none"}, "notes_on_the_results": {"notes": ["The gap with spin–orbit coupling is HSE06's, less the 0.02 eV that the coupling takes from the gap in r²SCAN on this structure."], "on_the_method": {"known_error": "In our tests on ten ionic halides to which it gave 4 to 6 eV, HSE06 was 1.1 to 2.6 eV narrower than the measured band gap."}}, "run_times": {"this_property": ["HSE06 single point with band energies (15 atoms, 3×3×3 k-mesh, bands at 4 k-points): 25 s on 16 vCPUs (Intel Xeon).", "r²SCAN single point, 2 runs (15 atoms): 9 s (3×3×3 k-mesh) and 17 s (81 k-points) on 4 vCPUs (Intel Xeon).", "r²SCAN single point with band energies (15 atoms, 3×3×3 k-mesh, bands at 28 k-points): 7 s on 16 vCPUs (AMD EPYC).", "r²SCAN single point with band energies (15 atoms, 3×3×3 k-mesh, bands at 9 k-points): 12 s on 4 vCPUs (Intel Xeon).", "r²SCAN+SOC single point with band energies (15 atoms, 3×3×3 k-mesh, with a search for the band edges over many further k-points): 16 s on 16 vCPUs (AMD EPYC).", "Together these used 15 vCPU-minutes.", "Of these, the runs added for a study of the band edges with spin–orbit coupling (methods run: r²SCAN, r²SCAN+SOC) used 8.7 vCPU-minutes.", "A calculation may also rest on runs that weren't added for it."]}}